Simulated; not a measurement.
{"formula": "Cs3Cd2InBr8", "space_group": "P-3m1", "property": "band gap", "method": {"name": "HSE06, without phonons or spin–orbit coupling, but for the values that name the coupling", "program": "dft", "known_error": "In our tests on 31 oxides and halides of Zn, Cd, Ga, In, Ge, Sn or Sb, HSE06's gap was nearly always narrower than the measured one, by 0.55 eV on average."}, "values": {"band_gap_eV": 2.73, "gap_type": "indirect", "valence_top_at": "K", "conduction_bottom_at": "A", "least_direct_gap_eV": 3.23, "least_direct_gap_at": "M", "band_gap_with_spin_orbit_eV": 2.72}, "structure": {"cell": {"a": 7.9, "c": 10.324}, "sites": [["Cs", "1a", 0, 0, 0], ["Cs", "2d", "1/3", "2/3", 0.4001], ["Cd", "2d", "1/3", "2/3", 0.8229], ["In", "1b", 0, 0, 0.5], ["Br", "2d", "1/3", "2/3", 0.0674], ["Br", "6i", 0.1655, 0.8345, 0.7007]], "relaxed_in": "r²SCAN+rVV10", "starting_structure": "a calculated one from the Alexandria database"}, "ground_state": {"method": "r²SCAN+rVV10", "program": "dft", "energy_above_hull_meV_per_atom": 79, "band_gap_eV": 2.29, "magnetic_order": "none"}, "notes_on_the_results": {"notes": ["The gap with spin–orbit coupling is HSE06's, less the 0.01 eV that the coupling takes from the gap in r²SCAN on this structure."]}, "run_times": {"this_property": ["HSE06 single point with band energies (14 atoms, 18 k-points, bands at 2 k-points): 35 s on 16 vCPUs (Intel Xeon).", "r²SCAN single point, 2 runs (14 atoms): 13 s (18 k-points) and 45 s (100 k-points) on 4 vCPUs (Intel Xeon).", "r²SCAN single point with band energies (14 atoms, 18 k-points, bands at 30 k-points): 9 s on 16 vCPUs (Intel Xeon).", "r²SCAN single point with band energies (14 atoms, 18 k-points, bands at 26 k-points): 36 s on 4 vCPUs (Intel Xeon).", "r²SCAN+SOC single point with band energies (14 atoms, 18 k-points, with a search for the band edges over many further k-points): 21 s on 16 vCPUs (Intel Xeon).", "Together these used 24 vCPU-minutes.", "Of these, the runs added for a study of the band edges with spin–orbit coupling (methods run: r²SCAN, r²SCAN+SOC) used 14 vCPU-minutes.", "A calculation may also rest on runs that weren't added for it."]}}